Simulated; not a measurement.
{"subject": "Diffusion of one Nb adatom on TiN(111), with a full layer of F in the places of the next N", "series": ["Adatoms on TiN(111), with a full layer of F in the places of the next N, in which the adatom changes"], "substrate": "The cell has Ti₄₈F₁₂N₃₆O₁₂ and one adatom, in 10.35 × 10.35 Å at 120°, and is 24.9 Å high. The slab was cut from the bulk crystal, with 7 atomic layers, of which 4 are Ti. The lowest 3 are held at the bulk's places. A held layer of O covers its back. Its lattice constants are r²SCAN+rVV10's. The full, ordered layer is an idealised ending. The clean slab was relaxed in each semilocal method, also from one random shake, which found nothing lower by over 0.02 eV.", "method": {"r²SCAN+rVV10": "Plane-wave PAW in the DFT code, with a cutoff of 570 eV (the middle of a smooth one), 3 × 3 k-points centred on Γ, Gaussian smearing of 0.15 eV extrapolated to zero, and a dipole correction. Spin is collinear, with a free moment. Each site and saddle is converged to 0.03 eV/Å on DFT's own forces, and each saddle's DFT curvature along its path is negative or nearly zero, unless a doubt says otherwise. Forces had an SCF tolerance of 1e-6 eV an atom, which is looser than the default. Each energy had the default, and the program's search for lower electronic states.", "rev-vdW-DF2": "Converged in the same way in the same cell, with a cutoff of 510 eV. r²SCAN+rVV10's points didn't give its barriers, so it had a search of its own, from those paths.", "RPBE": "Converged in the same way in the same cell, with a cutoff of 510 eV. r²SCAN+rVV10's points didn't give its barriers, so it had a search of its own, from those paths.", "search": "The learned potential PET-MAD-S v1.6.0 and then PET-OMat-S v1.0.0, corrected to this case's 68 r²SCAN+rVV10 points, proposed the structures. From 6 unlike places it found 4 sites and traced 9 paths between sites. Exchange with the surface's atoms isn't covered. Every energy here is DFT's, but which sites a saddle joins, and the stability of each point in other directions, rest on that corrected potential. Two uncorrected potentials also relaxed starts on and between the surface's caps. DFT tried 2 proposals of theirs, which gave a site under the lowest until then.", "left_out": "The energies have no zero-point or thermal part, and no spin–orbit coupling. The cell is neutral, and the surface has no defects but those named."}, "known_errors": ["Against 87 measured barriers on flat faces, mostly of metals, r²SCAN+rVV10's median error is 26% (0.08 eV), more often too high than too low, which misses our mark of 20%. Between cases that share an adatom or a substrate and differ by over 0.1 eV, it has the right order in 169 of 186 pairs, with a mean error of 47% of the mean difference. The measurements have errors too, and those of different laboratories sometimes differ severalfold. Only 9 of them aren't on metals (Ge(001), Si(001), TiO2(110), graphene), and there the median error is 31% (0.09 eV), or 26% in PBEsol.", "Against 26 measured adsorption energies of metal atoms, nearly all on metals, r²SCAN+rVV10's median error is 26% (0.53 eV; always guessing the measured median gives 15%), and it binds too strongly in 21. That misses our mark of 10%.", "A harder search from other starts, begun on another potential, was made for 19 random cases of this sort (4 slower ones, on the less symmetric faces above all, had not ended, and may do worse). It changed 1 of 18 barriers by over 0.03 eV (+0.12 eV), and 3 more had a value in only one of the searches. Rearranged structures are only met by chance, and it met one over 0.1 eV below the usual search's lowest in 4 of those cases. In one its lowest site was 0.1 eV (3%) lower.", "Thicker or wider slabs of this sort weren't tried with an adatom."], "meanings": "An adsorption energy is from the clean slab and the free atom, and is negative where the atom binds. A barrier for hopping is the highest saddle on the lowest route that was found from the adatom's lowest site to a copy of it, less that site's energy. A structure counts as rearranged, and not as a site, if an atom of the slab has left its place, or if the adatom lies over 2 Å below where it would touch the slab from above (by covalent radii). The capping F isn't counted in that height, so a site may lie between the caps or under them. At a site no such F has come off the slab.", "doubts": ["Some of these results are doubtful; see the notes after them."], "energies_eV": {"barrier for hopping, in the easiest direction": {"r²SCAN+rVV10": 1.589, "rev-vdW-DF2": 1.762, "RPBE": 0.072}, "adsorption energy": {"r²SCAN+rVV10": -2.194, "rev-vdW-DF2": -2.558, "RPBE": -0.44}, "adsorption energy in the rearranged structure": {"r²SCAN+rVV10": -2.6}}, "agreement_between_methods": ["They agree on the sign of each energy that more than one of them gives."], "routes_in_r²SCAN+rVV10": {"barrier for hopping, in the easiest direction": "Routes of this height span the whole plane. On the corrected potential one of them has 1 move, of 3.0 Å, and advances by (0.0, -3.0) Å. At its highest saddle it is mostly the surface's atoms that move."}, "sites_and_saddles_in_r²SCAN+rVV10": {"lowest site": {"nearest_neighbours_A": "3 F at 2.04, 1 Ti at 2.32", "height_over_the_clean_slab's_outermost_atom_A": 0.79, "most_displaced_atom_of_the_slab": "F, by 0.91 Å, with its neighbours 1 Nb at 2.04 Å", "adatom's_Bader_charge_e": 1.06, "adatom's_Hirshfeld_moment_muB": 0.0, "change_in_the_work_function_eV": -0.34, "atoms_around_the_adatom_A": "Nb 0.00 0.00 0.00; F 2.04 0.00 0.07; F -1.03 1.76 0.07; F -1.02 -1.77 0.06; Ti 0.00 0.00 -2.32; Ti -2.39 1.47 -1.90; Ti -2.39 -1.47 -1.90; Ti -0.07 -2.81 -1.90; Ti 2.48 1.34 -1.90; Ti -0.07 2.82 -1.91; Ti 2.48 -1.34 -1.90; F -3.45 0.00 -0.78; F 1.73 -2.99 -0.78; F 1.73 2.99 -0.78; N -1.79 0.00 -3.22; N 0.90 -1.55 -3.22; N 0.90 1.55 -3.22"}, "saddle of the hop": {"energy_over_the_lowest_site_eV": 1.589, "nearest_neighbours_A": "1 F at 2.17, 1 F at 2.85, 1 F at 3.05, 1 Ti at 3.15", "height_over_the_clean_slab's_outermost_atom_A": 1.87, "most_displaced_atom_of_the_slab": "F, by 0.51 Å", "adatom's_Bader_charge_e": 0.46, "adatom's_Hirshfeld_moment_muB": 4.15, "cell's_moment_muB": 4.79, "change_in_the_work_function_eV": -0.51, "adatom's_rough_share_of_the_motion_along_the_path": 0.15, "atoms_around_the_adatom_A": "Nb 0.00 0.00 0.00; F -0.50 1.37 -1.61; F -0.33 -2.15 -1.84; F 2.32 -0.54 -1.91; Ti 0.48 -0.51 -3.07; F -2.96 -0.52 -1.83; Ti -2.00 0.93 -3.09; F 2.24 2.47 -1.84; Ti 0.52 2.46 -3.11"}, "other site 1": {"energy_over_the_lowest_site_eV": 0.184, "nearest_neighbours_A": "2 F at 2.13, 1 Ti at 2.41, 1 F at 2.76, 2 Ti at 2.78", "height_over_the_clean_slab's_outermost_atom_A": 0.8, "most_displaced_atom_of_the_slab": "F, by 0.99 Å, with its neighbours 1 Nb at 2.13, 1 Ti at 2.18, 1 Ti at 2.26 Å", "adatom's_Bader_charge_e": 0.6, "adatom's_Hirshfeld_moment_muB": 1.57, "cell's_moment_muB": 1.44, "change_in_the_work_function_eV": -0.38, "atoms_around_the_adatom_A": "Nb 0.00 0.00 0.00; F -0.21 2.11 -0.10; F -0.21 -2.11 -0.10; Ti 0.99 0.00 -2.19; F -2.66 0.00 -0.74; Ti -1.44 1.45 -1.88; Ti -1.44 -1.45 -1.88; F 2.93 0.00 -0.84; N -0.77 0.00 -3.22; Ti 0.87 2.81 -1.86; Ti 0.87 -2.81 -1.86; N 1.87 1.54 -3.16; N 1.87 -1.54 -3.16; F -2.52 2.99 -0.85; F -2.52 -2.99 -0.85; F 2.71 2.98 -0.79; F 2.71 -2.98 -0.79"}, "rearranged structure": {"energy_over_the_lowest_site_eV": -0.406, "nearest_neighbours_A": "1 F at 1.97, 1 F at 2.02, 1 Ti at 2.53, 1 Ti at 2.65, 1 F at 2.79, 1 Ti at 3.02", "height_over_the_clean_slab's_outermost_atom_A": 0.9, "most_displaced_atom_of_the_slab": "F, by 1.59 Å, with its neighbours 1 Nb at 2.02, 1 Ti at 2.12 Å", "adatom's_Bader_charge_e": 0.68, "adatom's_Hirshfeld_moment_muB": 0.62, "cell's_moment_muB": 0.59, "change_in_the_work_function_eV": -0.22, "atoms_around_the_adatom_A": "Nb 0.00 0.00 0.00; F 0.88 -1.75 0.26; F -0.85 1.82 0.22; Ti 1.11 0.61 -2.19; Ti -1.41 -0.82 -2.08; F -2.60 0.51 -0.89; Ti -1.28 2.01 -1.86; Ti 1.01 -2.19 -1.85; F 2.96 0.64 -0.94; N -0.63 0.62 -3.30; F -2.40 -2.40 -0.93; N 1.96 -0.92 -3.23; F 2.95 -2.41 -0.93; N -0.60 -2.36 -3.19; F 0.22 -3.96 -0.92"}}, "in_the_other_searches": {"rev-vdW-DF2": {"lowest site": {"nearest_neighbours_A": "2 F at 2.13, 1 F at 2.29, 1 Ti at 2.46, 2 Ti at 2.64", "size_of_the_adatom's_moment_muB": 0.0}, "saddle of the easiest hop": {"nearest_neighbours_A": "1 F at 2.21, 1 F at 2.76, 1 F at 3.30, 1 F at 3.40, 1 Ti at 3.52", "size_of_the_adatom's_moment_muB": 4.14}}, "RPBE": {"lowest site": {"nearest_neighbours_A": "1 F at 2.25", "size_of_the_adatom's_moment_muB": 4.34}, "saddle of the easiest hop": {"nearest_neighbours_A": "1 F at 2.25, 1 F at 2.72, 1 F at 3.42, 1 F at 3.46, 1 Ti at 3.64", "size_of_the_adatom's_moment_muB": 4.16}}}, "clean_surface": {"work_function_eV": {"r²SCAN+rVV10": 4.28, "rev-vdW-DF2": 4.67, "RPBE": 4.54}, "top_layer's_d_band_centre_from_the_Fermi_level_eV": {"r²SCAN+rVV10": {"Ti": 0.63}}}, "free_atom": {"moment_muB": {"r²SCAN+rVV10": 5.0, "rev-vdW-DF2": 5.0, "RPBE": 5.0}, "has_fractional_occupations_in": ["rev-vdW-DF2"]}, "notes_on_the_results": {"doubts": ["In RPBE another search's lowest site relaxed into a rearranged structure, 2.14 eV under its own. So its barriers are those of a metastable adatom.", "r²SCAN+rVV10 converged on a lower minimum than the one given, which the search's last paths don't include, so it may have missed a lower site.", "rev-vdW-DF2 converged on a lower minimum than the one given, which the search's last paths don't include, so it may have missed a lower site.", "RPBE converged on a lower minimum than the one given, which the search's last paths don't include, so it may have missed a lower site.", "The search met a structure in which the atom has gone beneath the surface, or displaced or reacted with its atoms, and which is 0.41 eV lower in r²SCAN+rVV10, 0.67 eV lower in rev-vdW-DF2 and 2.69 eV lower in RPBE. So any barriers are those of a metastable adatom, and the barrier to that structure, which wasn't calculated, may be lower.", "In r²SCAN+rVV10 and rev-vdW-DF2 a path between sites that is lower than the hop leads down into a rearranged structure, on the corrected potential. It wasn't counted as a hop, so the atom may well sink or react before it hops, and no rates are given.", "The separate search in RPBE gave a lower barrier for hopping in the easiest direction. Its saddle isn't quite r²SCAN+rVV10's, so the difference may be a missed path's, and not the functional's.", "The methods give the adatom unlike spins at its lowest site, with 0.0 μB in r²SCAN+rVV10, 0.0 μB in rev-vdW-DF2 and 4.3 μB in RPBE."]}, "run_times": ["r²SCAN+rVV10 relaxation of a clean slab (108 atoms): 615 s on 16 vCPUs (AMD EPYC).", "search for sites and paths on the learned potential PET-MAD-S v1.6.0 (109 atoms): 307 s on 8 vCPUs (AMD EPYC).", "r²SCAN+rVV10 single points that steer the search in the DFT code, 8 runs (109 atoms): 14 to 48 s each on one H100.", "search for sites and paths on the learned potential PET-MAD-S v1.6.0, corrected to the DFT points so far (109 atoms): 618 s on 8 vCPUs (AMD EPYC).", "search for sites and paths on the learned potential PET-OMat-S v1.0.0, corrected to the DFT points so far, 18 runs (109 atoms): 178 to 699 s each on 8 vCPUs (AMD EPYC, Intel Xeon).", "r²SCAN+rVV10 points that settle a minimum, and its search for lower states, in the DFT code, 6 runs (109 atoms): 64 to 190 s each on one H100.", "r²SCAN+rVV10 points that settle a saddle, and its search for lower states, in the DFT code, 5 runs (109 atoms): 75 to 176 s each on one H100.", "search for sites between the caps, on the learned potential PET-MAD-S v1.6.0 (109 atoms): 64 s on 16 vCPUs (AMD EPYC).", "search for sites between the caps, on the learned potential PET-OMAD-S v1.0.0 (109 atoms): 73 s on 16 vCPUs (AMD EPYC).", "r²SCAN+rVV10 single point of a clean slab, with the search for lower states, in the DFT code (108 atoms): 613 s on 16 vCPUs (AMD EPYC).", "r²SCAN+rVV10 states of a free atom in the DFT code (1 atoms): 95 s on 8 vCPUs (AMD EPYC).", "rev-vdW-DF2 relaxation of a clean slab, 2 runs (108 atoms): 41 to 285 s each on 16 vCPUs (AMD EPYC).", "rev-vdW-DF2 single point of a clean slab, with the search for lower states, in the DFT code (108 atoms): 246 s on 16 vCPUs (AMD EPYC).", "rev-vdW-DF2 states of a free atom in the DFT code (1 atoms): 48 s on 8 vCPUs (AMD EPYC).", "rev-vdW-DF2 points that settle a saddle, and its search for lower states, in the DFT code, 9 runs (109 atoms): 69 to 224 s each on one H100.", "rev-vdW-DF2 points that settle a minimum, and its search for lower states, in the DFT code, 6 runs (109 atoms): 47 to 99 s each on one H100.", "rev-vdW-DF2 single points that steer the search in the DFT code, 3 runs (109 atoms): 19 to 21 s each on one H100.", "RPBE relaxation of a clean slab, 2 runs (108 atoms): 29 to 284 s each on 16 vCPUs (AMD EPYC).", "RPBE single point of a clean slab, with the search for lower states, in the DFT code (108 atoms): 239 s on 16 vCPUs (AMD EPYC).", "RPBE states of a free atom in the DFT code (1 atoms): 28 s on 8 vCPUs (AMD EPYC).", "RPBE points that settle a saddle, and its search for lower states, in the DFT code, 5 runs (109 atoms): 88 to 1,327 s each on one H100.", "RPBE points that settle a minimum, and its search for lower states, in the DFT code, 5 runs (109 atoms): 56 to 143 s each on one H100.", "RPBE single points that steer the search in the DFT code, 2 runs (109 atoms): 14 to 22 s each on one H100."]}